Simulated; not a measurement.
{"formula": "Ag2CdGeSe4", "space_group": "I-42m", "property": "electronic permittivity and Born charges", "method": {"name": "HSE06 perturbation theory, with the ions held, on the structure from r²SCAN+rVV10", "program": "dft", "known_error": "In our tests of HSE06 on 19 crystals without moments, the electronic permittivity was typically 2% from the measured one, and at worst 35% too low."}, "notes": ["The structure's stability wasn't tested in HSE06.", "The remaining notes are on the crystal's structure and ground state.", "r²SCAN+rVV10 puts Cu's and Ag's filled d levels too high, so such a compound's gap is typically 0.6 to 1.1 eV too narrow, and can close."], "caution": "Some of these results are doubtful; see the notes after them.", "values": {"electronic_permittivity": null, "refractive_index": null, "principal_refractive_indices": null, "birefringence": null, "reflectance_below_the_gap": null, "electronic_polarisability_Å3_per_formula_unit": null, "electronic_permittivity_tensor": null, "born_charges_e": null}, "structure": {"cell": {"a": 5.856, "c": 12.126}, "sites": [["Ag", "4d", 0, 0.5, 0.25], ["Cd", "2a", 0, 0, 0], ["Ge", "2b", 0, 0, 0.5], ["Se", "8i", 0.2286, 0.2286, 0.3812]], "relaxed_in": "r²SCAN+rVV10", "starting_structure": "a calculated one, made by putting other elements into a structure from the Materials Project or the Crystallography Open Database and relaxing it with the learned potential PET-OMat"}, "ground_state": {"method": "r²SCAN+rVV10", "program": "dft", "energy_above_hull_meV_per_atom": 21, "magnetic_order": "none"}, "notes_on_the_results": {"notes": ["The numbers that follow are only as calculated, and are too unsure to count as results. The response to a field didn't converge with the k-points of our usual mesh, and no finer one was run.", "Electronic permittivity ε∞, with the ions held: 6.82 in the plane of a and b and 7.04 along c, with a mean of 6.89. Well below the gap and above the vibrations, the mean gives a refractive index of 2.625, and the birefringence is 0.043, with the higher index for a field along c.", "Born charges in e, as means over directions: Ag +1.22, Cd +2.37 (principal values +1.59, +2.76 and +2.76), Ge +2.66, Se −1.87 (principal values −2.74, −1.62 and −1.25).", "Where the gap without exact exchange is narrow or closed, as it is here, HSE06's electronic permittivity can be far off."]}, "run_times": {"this_property": ["HSE06 single point (8 atoms, 36 k-points): 19 s on 16 vCPUs (AMD EPYC).", "HSE06 DFPT permittivity and Born charges with their ground state (8 atoms, 36 k-points): 13 min on 16 vCPUs (AMD EPYC).", "Together these used 3.5 vCPU-hours."]}}